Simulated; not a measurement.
{"formula": "ScO2", "space_group": "C2/m", "property": "spin–orbit splittings at the band edges", "method": {"name": "r²SCAN with spin–orbit coupling", "program": "dft", "known_error": "In our tests on 11 semiconductors with no atom heavier than tellurium, r²SCAN's split-off energies were typically 5% under the measured ones (in Carrier and Wei, arXiv:cond-mat/0403409), while its gaps are usually too narrow, and its spin splittings have had only one test against measurement (Sakano et al., arXiv:1205.3005)."}, "notes": ["The bands, and so the gap, were made self-consistent with spin–orbit coupling, with no atom moved.", "The crystal has an inversion, which with time reversal keeps every level twofold, so no band's spins are split.", "Coordinates of k are in the reciprocal axes of the conventional cell.", "The remaining notes are on the crystal's structure and ground state.", "The gap in r²SCAN is typically 20 to 30% too narrow, by our tests."], "structure": {"cell": {"a": 6.569, "b": 3.368, "c": 5.746, "beta": 95.8}, "sites": [["Sc", "4i", 0.1784, 0, 0.2254], ["O", "4i", 0.1426, 0, 0.8536], ["O", "4i", 0.4012, 0, 0.5452]], "relaxed_in": "r²SCAN", "starting_structure": "a calculated one from the Open Quantum Materials Database"}, "values": {"r²SCAN_gap_without_the_coupling_eV": 3.93, "r²SCAN_gap_with_the_coupling_eV": 3.93, "valence_top_at": "zone-boundary point k = (1, 0, −0.5)", "conduction_bottom_at": "near k = (1.02, 0.23, −0.21)", "valence_spin_splitting_meV": 0, "valence_spin_splitting_coefficient_α_eV_Å": 0, "conduction_spin_splitting_meV": 0, "conduction_spin_splitting_coefficient_α_eV_Å": 0}, "ground_state": {"method": "r²SCAN", "program": "dft", "energy_above_hull_meV_per_atom": 77, "magnetic_order": "none"}, "notes_on_the_results": {"notes": ["Without the coupling, neither edge is a threefold level that lies clear of the other bands, so no split-off energy is given."]}, "run_times": {"this_property": ["r²SCAN+SOC single point with band energies (6 atoms, 160 k-points, with a search for the band edges over many further k-points): 5 s on 16 vCPUs (AMD EPYC)."]}}